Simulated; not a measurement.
{"material": "amorphous Al₇₉Zr₂₁ oxynitride with 25% N", "nominal_atomic_percent": {"Al": 32.55, "N": 14.7, "O": 44.09, "Zr": 8.65}, "how_its_cells_were_made": "The learned potential PET-MAD-S 1.6 cooled 6 melts of about 101 atoms (starting temperature 3600 to 4100 K) at 79 to 91 K/ps, with its pressure corrected to DFT's, to 45% of their starting temperature, and then to 300 K in a few ps. VASP, in r²SCAN+rVV10 without spin, then relaxed each glass's atoms and volume at 0 K. Springs kept the hot anions from pairing. So fast a quench leaves more disorder than a real glass has, and the composition may really crystallise or unmix.", "cell": "Number 5 of 6. One cell's values scatter about the glass's.", "atoms_in_the_cell": {"Al": 33, "N": 15, "O": 45, "Zr": 9}, "structure": {"method": "A learned potential's quench, last relaxed in r²SCAN+rVV10 by our DFT code.", "cubic_cell_side_angstrom": 10.408, "positions_angstrom": {"Al": [[8.45, 6.71, 9.45], [7.73, 4.65, 5.96], [5.09, 8.38, 3.0], [3.74, 8.74, 0.13], [8.9, 10.12, 8.16], [8.62, 7.41, 6.7], [1.96, 1.24, 2.34], [0.14, 2.95, 1.61], [3.69, 6.41, 8.37], [6.09, 8.52, 8.34], [0.96, 6.91, 0.67], [4.77, 10.08, 5.53], [9.63, 2.24, 6.63], [3.17, 8.74, 7.16], [9.72, 0.56, 0.4], [2.9, 6.36, 2.68], [8.15, 4.9, 1.55], [7.79, 0.03, 5.49], [1.94, 0.63, 5.37], [7.56, 7.51, 4.05], [1.38, 0.92, 8.42], [2.32, 2.88, 7.06], [4.44, 0.89, 0.8], [9.89, 10.18, 3.18], [7.14, 0.49, 10.36], [1.83, 8.5, 4.28], [2.47, 3.5, 3.91], [8.43, 8.15, 1.46], [6.71, 0.3, 2.99], [5.26, 4.55, 7.62], [4.96, 5.81, 5.0], [8.28, 2.53, 3.69], [5.45, 3.25, 2.14]], "N": [[0.2, 1.05, 1.91], [8.52, 6.19, 5.27], [0.98, 1.63, 6.66], [8.43, 0.63, 3.87], [2.85, 2.14, 8.72], [4.36, 5.9, 6.71], [9.25, 3.81, 2.61], [4.4, 4.92, 9.27], [4.91, 9.34, 7.2], [2.23, 7.22, 7.61], [9.84, 7.62, 10.37], [10.37, 0.07, 9.2], [6.47, 2.26, 3.33], [8.73, 4.93, 10.16], [6.45, 4.38, 1.07]], "O": [[2.21, 9.81, 8.12], [4.29, 2.61, 0.9], [7.2, 7.2, 0.28], [6.2, 0.8, 5.74], [5.13, 9.96, 3.8], [3.09, 0.18, 1.6], [0.87, 9.97, 4.3], [4.76, 7.94, 1.33], [0.71, 3.14, 10.3], [9.69, 6.35, 7.98], [3.71, 1.11, 6.01], [8.63, 0.8, 6.83], [4.39, 10.22, 9.81], [8.64, 3.17, 5.42], [6.04, 0.45, 1.34], [9.66, 8.47, 2.83], [7.06, 4.55, 7.66], [3.37, 5.64, 4.2], [7.27, 9.82, 8.88], [1.58, 5.54, 10.07], [2.11, 8.14, 0.08], [3.15, 8.03, 3.2], [8.33, 6.4, 2.54], [8.44, 1.8, 0.0], [1.03, 7.07, 4.92], [2.89, 9.31, 5.48], [1.89, 3.19, 2.09], [6.13, 1.76, 9.38], [3.7, 5.42, 1.44], [9.64, 8.76, 7.32], [2.21, 1.7, 4.01], [1.01, 4.48, 4.5], [1.16, 6.3, 2.29], [9.27, 3.17, 8.09], [6.13, 4.47, 5.15], [5.16, 2.87, 7.16], [7.35, 7.32, 8.02], [4.2, 3.38, 3.41], [7.01, 8.72, 2.75], [7.75, 8.66, 5.5], [5.75, 7.06, 4.08], [8.4, 9.88, 0.86], [1.47, 4.4, 7.45], [4.7, 7.64, 9.26], [3.12, 3.6, 5.66]], "Zr": [[5.39, 6.06, 0.43], [4.64, 1.09, 8.09], [7.56, 3.37, 9.4], [2.19, 5.68, 6.01], [2.82, 3.8, 0.03], [10.07, 5.81, 3.78], [0.67, 8.32, 8.74], [5.16, 2.57, 5.05], [0.03, 4.66, 8.96]]}}, "density": {"method": "The volume that VASP's r²SCAN+rVV10 gave after the learned potential's quench.", "known_error": "It was 4% from the measured density (root mean square) in 45 oxide glasses and dense films.", "g_per_cm3": 3.89}, "thermal_conductivity": {"method": "Calculated by the harmonic theory of Allen and Feldman, in r²SCAN+rVV10 without spin, by our plane-wave PAW DFT code. That relaxed the cell's atoms again at its volume, to 0.003 eV/Å, and found its force constants by perturbation theory, at 500 eV and Γ. They were interpolated to 4×4×4 wavevectors, with the long-ranged forces of the Born charges. A mode's diffusivity sums its couplings to the others by the heat flux, and we gave that sum's delta function a Gaussian's standard deviation of 1.4 meV, which is four spacings of the lower half of the modes. The modes have Bose–Einstein statistics, and the structure is frozen at every temperature. Anharmonicity, the long free paths of sound waves, any electrons' heat and a film's interfaces are left out.", "known_error": "It usually reads low, and it failed its check on films. For about 55 bulk oxide glasses at room temperature, it gave a median 0.8 of the measured value, and 0.65 to 1.1 for eight in ten. About a quarter of those were measured as diffusivities, which we multiplied by our own heat capacities. For 19 oxide and nitride films the median was 0.8 too, but that range was 0.5 to 1.6, and it predicted the changes between one laboratory's films no better than assuming none. In–Zn and In–Ga–Zn oxides read 0.45 to 0.75, and no oxide of Hf or Zr could be checked. Other temperatures are nearly unchecked, and the cold values can be much lower still, as Si₃N₄'s was at 100 K.", "cautions": ["Some of these results are doubtful; see the notes after them."], "at_300_k_w_per_m_k": 1.33, "along_x_y_and_z_at_300_k_w_per_m_k": [1.34, 1.29, 1.34], "by_temperature_w_per_m_k": {"100 K": 0.521, "150 K": 0.814, "200 K": 1.04, "250 K": 1.2, "300 K": 1.33, "400 K": 1.48, "500 K": 1.57, "600 K": 1.62}, "notes_on_the_results": {"cautions": ["In this cell, halving or doubling the Gaussian changes the value at 100 K by 13%."]}}, "dielectric_response": {"method": "Perturbation theory in r²SCAN+rVV10 by our DFT code, on a shifted 2×2×2 mesh, with the ions' part from the harmonic modes at Γ. One soft mode can dominate that part in a cell.", "known_error": "These weren't themselves checked against measurements. In 356 oxide cells both constants were a median 2% above those of a method in VASP, whose static constant erred by about 25% against measured oxides. That one was 1.6 to 1.8 times too high for five of nine films with much La or Zr, and only 0.4 to 0.6 of the four highest measured constants, those of Nb₂O₅, SrTa₂O₆, LaLuO₃ and a bismuth borate.", "electronic_dielectric_constant": 3.86, "static_dielectric_constant": 13.3, "mean_born_charges_e": {"Al": 2.8, "N": -2.48, "O": -2.16, "Zr": 4.68}}, "run_times": ["r²SCAN+rVV10 relaxation, perturbation theory with a field and Allen–Feldman sums in our DFT code (102 atoms): 402 s on 16 vCPUs (AMD EPYC)."]}